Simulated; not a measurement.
{"material": "amorphous SiO₂/largely crystalline HfO₂ with an oxide layer of 50% Be and 50% Ge", "family": "dipole layers between amorphous silica and largely crystalline hafnia", "design": {"dopant": "Be", "codopant": "Ge", "share": 50}, "added_cations_1e14_per_cm2": {"Be": 3.63, "Ge": 3.63}, "method": "Learned potentials made this structure. NEP89 quenched the two films, and PET-MAD relaxed them, and then, with every mass set to 25 u, melted the middle of the stack at 5000 K, held it at 3200 K for 4.5 ps, cooled it to 1400 K in 9 ps and then to 100 K, and relaxed it. r²SCAN at 500 eV (PAW, Γ point, dipole correction) then relaxed it for up to 12 steps, towards 0.12 eV/Å. Atoms tagged 0 stayed where the potentials put them, and those tagged 2 moved as one body. The undoped stacks' and crystalline oxides' values were calculated beforehand in the DFT code, with the same PAW files. A threshold shift is the vacuum step of a blank, which is the same stack with a layer of HfO₂, less this stack's.", "check_against_measurements": "This method missed its check: for six elements, differences between mean shifts were 0.32 V off, where 0.25 was allowed and predicting no change gives 0.44. That supports a large change's direction, and not its size. The other quantities are unchecked. No measured shift was compared for Be. No measured shift was compared for Ge.", "limits": "There is no silicon channel, gate metal or fixed charge, and the layer was put at the interface by hand. The potentials have no explicit long-range electrostatics. PET-MAD's energies favour large dipoles more than r²SCAN's do, so it probably exaggerates differences between layers. The slab's free faces can set its gap. The melt's height is fixed by an assumed volume for each oxide, which the added thickness mostly repeats.", "note": "This is one small glass. Its step scatters from glass to glass by 0.6 to 1.2 V, depending on the layer, so only the mean of many is a prediction. A state's shares are as the DFT code divides it among the atoms, and another division would give other shares.", "zero_of_the_shifts": "The blank only adds HfO₂ to HfO₂, which should shift nothing, yet its vacuum step lies 0.26 ± 0.05 V from that of the stack with no layer, for an unknown cause. So the zero of these shifts is unsure by about that much, and those from the blank were mostly more negative than the measured ones.", "threshold_shift_of_all_cells_V": {"mean": 0.158, "standard_error": 0.072, "cells": 126, "mean_from_the_stack_with_no_layer": 0.423}, "r2SCAN": {"vacuum_step_hafnia_less_silica_eV": -3.035, "slab_gap_eV": 2.797, "highest_filled_state_shares": {"Si": 0.04, "O": 0.94, "Hf": 0.0, "Be": 0.02, "Ge": 0.0}, "lowest_empty_state_shares": {"Si": 0.01, "O": 0.49, "Hf": 0.36, "Be": 0.01, "Ge": 0.14}, "threshold_shift_V": 1.509, "largest_force_left_eV_per_angstrom": 0.086, "dopants": {"Be": {"effective_coordination_number": 3.09, "oxygen_bond_angstrom": 1.581, "share_of_its_oxygens_on_Si": 0.67, "share_of_its_oxygens_on_Hf": 0.42}, "Ge": {"effective_coordination_number": 4.16, "oxygen_bond_angstrom": 1.777, "share_of_its_oxygens_on_Si": 0.27, "share_of_its_oxygens_on_Hf": 0.53}}, "Si_O_Si_bridges": 40, "oxygens_on_one_Si": 16, "O_O_bonds": 0}, "structure_from_the_learned_potentials": {"cell_angstrom": [10.5, 10.5, 28.0], "elements": "Si Si O O Si O Si O Si Si O O O O O O Si O O Si O O Si O O O O O Si O O O O Si O O Si Si O O Si O Si Si O O Si Si O O O O O O Si O O O O O O O Si O O Si O Si Si O O Si O O O Hf Hf O Hf Hf O Hf Hf O O O O O O Hf O O O O O O O O O Hf Hf O O O Hf Hf O O O Hf O O O O Hf O Hf O O Hf Hf O Hf Hf Hf Hf O O O O O Hf O Hf O O O O O Hf O O O Hf O Be O O Ge O O Ge Be O O Ge O Ge O Be O O Be O", "tags": "10101111000111100010000110110000000110011110001110101001110001100001000111221222111212212211122122212112111212222121112212112121112222112121112211111111111111111111", "positions_angstrom": [[1.099, 5.506, 13.925], [3.743, 7.962, 6.23], [8.1, 3.345, 13.892], [6.683, 7.696, 8.125], [10.392, 5.152, 11.227], [1.366, 7.987, 9.473], [7.407, 9.952, 12.955], [2.692, 5.62, 9.279], [7.82, 4.75, 7.283], [2.595, 2.684, 7.559], [5.491, 1.182, 6.396], [2.127, 1.319, 14.535], [3.899, 9.875, 15.602], [6.749, 0.831, 12.422], [6.324, 9.596, 10.052], [7.615, 5.301, 8.801], [2.109, 6.927, 8.539], [10.08, 1.79, 8.395], [6.204, 6.89, 10.49], [6.416, 6.373, 9.009], [4.412, 10.348, 8.358], [3.906, 3.559, 7.878], [4.159, 0.345, 6.822], [8.964, 10.297, 12.689], [6.759, 9.756, 14.565], [9.396, 4.462, 7.119], [5.092, 2.763, 12.561], [4.598, 0.953, 10.752], [6.806, 7.455, 6.513], [1.114, 6.364, 7.407], [6.284, 1.548, 8.892], [2.072, 2.208, 8.995], [2.573, 7.153, 5.378], [4.028, 4.717, 8.999], [5.128, 5.672, 8.346], [0.174, 3.767, 10.34], [10.251, 7.918, 9.601], [6.64, 1.864, 7.327], [7.368, 5.939, 6.257], [2.557, 3.068, 12.398], [0.946, 0.16, 14.299], [1.138, 5.495, 12.273], [10.229, 10.322, 11.664], [9.496, 8.738, 6.585], [3.752, 9.564, 5.93], [1.523, 3.654, 6.886], [5.19, 1.177, 12.229], [0.52, 2.269, 9.658], [4.293, 4.051, 10.444], [0.493, 5.216, 5.19], [9.151, 5.031, 12.293], [6.892, 3.44, 7.05], [0.142, 6.741, 14.326], [9.544, 8.254, 8.146], [1.056, 6.641, 5.815], [10.025, 6.41, 10.23], [9.918, 9.097, 10.656], [0.145, 1.172, 10.833], [3.296, 7.754, 7.794], [2.926, 1.389, 6.668], [8.011, 1.134, 6.93], [1.071, 9.32, 15.262], [3.942, 3.765, 11.992], [10.473, 7.84, 5.632], [5.292, 7.533, 5.897], [9.605, 1.288, 6.901], [10.063, 10.273, 6.52], [5.449, 0.288, 9.526], [0.107, 3.94, 6.182], [7.954, 8.522, 6.043], [10.096, 2.412, 5.793], [8.044, 4.944, 13.47], [5.909, 2.328, 19.153], [8.687, 5.563, 18.224], [2.059, 4.002, 20.993], [8.778, 0.501, 22.375], [7.324, 2.12, 17.629], [4.777, 7.506, 20.8], [3.532, 0.503, 22.385], [6.193, 2.252, 21.274], [0.811, 0.688, 17.336], [2.127, 9.316, 17.186], [4.692, 4.16, 18.75], [10.029, 4.005, 20.789], [0.669, 2.211, 19.221], [10.028, 0.504, 20.793], [4.828, 2.256, 22.751], [5.959, 9.221, 19.131], [4.778, 0.507, 20.797], [0.945, 5.753, 21.275], [8.47, 0.463, 17.164], [8.209, 5.606, 14.99], [8.666, 2.246, 19.081], [10.026, 7.504, 20.79], [2.058, 7.505, 20.995], [2.224, 5.585, 15.117], [10.076, 2.256, 22.749], [7.636, 9.254, 22.799], [7.635, 5.749, 22.804], [7.231, 9.288, 17.511], [6.192, 9.253, 21.277], [4.664, 7.714, 13.91], [0.706, 7.443, 16.897], [2.385, 2.253, 22.81], [9.866, 7.464, 18.51], [9.84, 0.416, 18.703], [3.387, 5.753, 18.876], [2.386, 9.254, 22.809], [0.724, 9.145, 18.919], [3.53, 7.503, 22.387], [7.307, 0.503, 20.983], [4.778, 4.01, 20.799], [2.058, 0.503, 20.997], [5.463, 5.379, 15.194], [0.945, 2.253, 21.278], [8.926, 3.257, 16.802], [9.619, 2.857, 14.981], [5.929, 5.783, 19.07], [10.077, 9.249, 22.749], [8.781, 7.499, 22.376], [9.931, 3.942, 18.609], [7.634, 2.25, 22.798], [4.541, 0.628, 18.684], [4.604, 7.504, 18.629], [0.944, 9.252, 21.278], [2.133, 5.747, 17.178], [7.308, 4.003, 20.984], [4.396, 0.094, 13.177], [0.701, 3.8, 14.187], [3.979, 5.192, 12.817], [7.304, 7.501, 20.991], [3.53, 4.003, 22.386], [10.076, 5.75, 22.746], [8.781, 4.0, 22.374], [1.115, 3.679, 17.282], [4.606, 2.244, 15.203], [4.827, 5.754, 22.761], [3.341, 2.432, 18.962], [2.384, 5.754, 22.806], [7.352, 6.028, 16.724], [0.642, 5.735, 18.955], [8.509, 7.726, 16.913], [4.829, 9.256, 22.755], [6.19, 5.751, 21.282], [8.674, 9.171, 18.952], [0.482, 7.796, 15.332], [6.708, 5.568, 12.834], [6.214, 3.864, 17.054], [5.233, 6.121, 13.541], [3.188, 7.518, 17.112], [3.474, 9.405, 18.717], [4.889, 3.81, 15.752], [1.905, 2.69, 13.662], [3.658, 4.245, 16.934], [0.947, 10.166, 12.758], [1.904, 2.123, 17.86], [6.93, 8.578, 12.338], [4.997, 9.395, 14.316], [3.13, 0.984, 17.068], [6.478, 8.341, 10.888], [6.005, 7.579, 17.084], [5.997, 0.547, 17.306], [3.55, 1.021, 15.445], [10.119, 1.029, 14.682]]}, "structure_after_r2SCAN": {"cell_angstrom": [10.5, 10.5, 28.0], "elements": "Si Si O O Si O Si O Si Si O O O O O O Si O O Si O O Si O O O O O Si O O O O Si O O Si Si O O Si O Si Si O O Si Si O O O O O O Si O O O O O O O Si O O Si O Si Si O O Si O O O Hf Hf O Hf Hf O Hf Hf O O O O O O Hf O O O O O O O O O Hf Hf O O O Hf Hf O O O Hf O O O O Hf O Hf O O Hf Hf O Hf Hf Hf Hf O O O O O Hf O Hf O O O O O Hf O O O Hf O Be O O Ge O O Ge Be O O Ge O Ge O Be O O Be O", "tags": "10101111000111100010000110110000000110011110001110101001110001100001000111221222111212212211122122212112111212222121112212112121112222112121112211111111111111111111", "positions_angstrom": [[1.258, 5.53, 13.711], [3.743, 7.962, 6.23], [8.121, 3.275, 13.705], [6.683, 7.696, 8.125], [10.496, 5.15, 11.099], [1.382, 7.988, 9.48], [7.554, 9.897, 12.936], [2.695, 5.617, 9.297], [7.82, 4.75, 7.283], [2.595, 2.684, 7.559], [5.491, 1.182, 6.396], [2.341, 1.293, 14.356], [4.069, 9.776, 15.474], [6.92, 0.796, 12.425], [6.382, 9.597, 10.017], [7.615, 5.301, 8.801], [2.109, 6.927, 8.539], [10.08, 1.79, 8.395], [6.166, 6.904, 10.488], [6.416, 6.373, 9.009], [4.412, 10.348, 8.358], [3.906, 3.559, 7.878], [4.159, 0.345, 6.822], [9.12, 10.173, 12.721], [6.938, 9.64, 14.567], [9.396, 4.462, 7.119], [5.272, 2.759, 12.492], [4.683, 0.916, 10.775], [6.806, 7.455, 6.513], [1.114, 6.364, 7.407], [6.284, 1.548, 8.892], [2.072, 2.208, 8.995], [2.573, 7.153, 5.378], [4.028, 4.717, 8.999], [5.128, 5.672, 8.346], [0.22, 3.772, 10.235], [10.266, 7.92, 9.567], [6.64, 1.864, 7.327], [7.368, 5.939, 6.257], [2.702, 3.003, 12.264], [1.144, 0.166, 14.1], [1.293, 5.499, 12.069], [10.31, 10.304, 11.598], [9.496, 8.738, 6.585], [3.752, 9.564, 5.93], [1.523, 3.654, 6.886], [5.365, 1.164, 12.204], [0.533, 2.264, 9.627], [4.427, 4.013, 10.377], [0.493, 5.216, 5.19], [9.331, 4.941, 12.225], [6.892, 3.44, 7.05], [0.288, 6.757, 14.096], [9.544, 8.254, 8.146], [1.056, 6.641, 5.815], [10.024, 6.411, 10.174], [9.927, 9.111, 10.599], [0.128, 1.207, 10.83], [3.296, 7.754, 7.794], [2.926, 1.389, 6.668], [8.011, 1.134, 6.93], [1.248, 9.319, 15.04], [4.084, 3.704, 11.901], [10.473, 7.84, 5.632], [5.292, 7.533, 5.897], [9.605, 1.288, 6.901], [10.063, 10.273, 6.52], [5.477, 0.272, 9.502], [0.107, 3.94, 6.182], [7.954, 8.522, 6.043], [10.096, 2.412, 5.793], [8.142, 4.88, 13.302], [6.172, 2.316, 18.846], [8.948, 5.566, 17.979], [2.34, 3.994, 20.662], [9.06, 0.493, 22.044], [7.573, 2.112, 17.33], [5.059, 7.499, 20.468], [3.813, 0.496, 22.053], [6.474, 2.245, 20.943], [1.043, 0.679, 17.04], [2.37, 9.307, 16.92], [4.935, 4.146, 18.42], [10.311, 3.998, 20.458], [0.928, 2.208, 18.912], [10.31, 0.496, 20.461], [5.109, 2.249, 22.42], [6.232, 9.212, 18.786], [5.059, 0.499, 20.466], [1.227, 5.746, 20.943], [8.711, 0.475, 16.824], [8.389, 5.519, 14.805], [8.92, 2.223, 18.78], [10.308, 7.497, 20.458], [2.34, 7.497, 20.663], [2.392, 5.629, 14.882], [10.358, 2.248, 22.418], [7.918, 9.246, 22.467], [7.917, 5.741, 22.472], [7.463, 9.293, 17.102], [6.474, 9.246, 20.945], [4.74, 7.671, 13.679], [0.916, 7.436, 16.631], [2.667, 2.246, 22.479], [10.079, 7.452, 18.2], [10.072, 0.401, 18.379], [3.666, 5.736, 18.596], [2.668, 9.246, 22.478], [0.978, 9.148, 18.651], [3.812, 7.496, 22.055], [7.589, 0.495, 20.652], [5.059, 4.003, 20.468], [2.339, 0.496, 20.665], [5.67, 5.382, 14.954], [1.227, 2.245, 20.947], [9.169, 3.278, 16.534], [9.752, 2.901, 14.684], [6.224, 5.779, 18.695], [10.359, 9.242, 22.418], [9.063, 7.492, 22.044], [10.187, 3.934, 18.299], [7.916, 2.243, 22.466], [4.794, 0.624, 18.368], [4.85, 7.518, 18.311], [1.226, 9.245, 20.946], [2.363, 5.741, 16.92], [7.59, 3.996, 20.653], [4.589, 0.104, 13.196], [0.884, 3.822, 14.003], [4.105, 5.129, 12.721], [7.586, 7.493, 20.66], [3.812, 3.995, 22.054], [10.358, 5.743, 22.415], [9.062, 3.993, 22.042], [1.368, 3.678, 16.991], [4.853, 2.184, 15.02], [5.109, 5.746, 22.43], [3.596, 2.449, 18.657], [2.666, 5.746, 22.474], [7.524, 6.002, 16.529], [0.911, 5.721, 18.657], [8.713, 7.679, 16.61], [5.111, 9.248, 22.424], [6.472, 5.743, 20.951], [8.923, 9.173, 18.581], [0.654, 7.805, 15.094], [6.867, 5.556, 12.612], [6.449, 3.84, 16.759], [5.386, 6.11, 13.302], [3.398, 7.506, 16.865], [3.732, 9.4, 18.449], [5.124, 3.784, 15.452], [2.051, 2.678, 13.534], [3.888, 4.247, 16.623], [1.117, 10.146, 12.573], [2.147, 2.124, 17.554], [6.966, 8.572, 12.306], [5.172, 9.282, 14.201], [3.358, 0.973, 16.81], [6.495, 8.35, 10.845], [6.194, 7.59, 16.738], [6.228, 0.558, 16.992], [3.781, 0.968, 15.186], [10.351, 1.101, 14.441]]}, "run_times": ["melt and quench of 2 cells with the learned potential PET-MAD, 64 runs (164 atoms): 3,076 to 6,267 s each on 4 vCPUs (AMD EPYC).", "r²SCAN relaxation, 128 runs (164 atoms): 103 to 547 s each on 16 vCPUs (AMD EPYC, Intel Xeon).", "HSE06 single point, 4 runs (164 atoms): 415 to 1,285 s each on 16 vCPUs (AMD EPYC, Intel Xeon)."]}